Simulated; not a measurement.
{"formula": "CoNi5As", "space_group": "P4/mmm", "property": "relaxed structure and formation energy", "method": {"name": "r²SCAN", "program": "dft", "known_error": "On magnetic metals in our tests, it missed measured formation enthalpies by 0.08 eV per atom and volumes by 2% on average. Its competing phases and elements may have used any of our builds. Put on one zero, their energies agreed within 0.13 meV per atom in nine of ten, but about one magnetic run in fifty ended in another state."}, "notes": ["A learned potential took the relaxation's first steps, and DFT finished it. No distortion of lower symmetry was looked for, except any that an order of spins or orbitals brings, so the crystal may be unstable against one.", "The hull is built from a list of measured and predicted phases of these elements, in the same method. Most of those were relaxed by a learned potential and then loosely by DFT, which in a few left the potential's cell as it was.", "In our tests the cohesive energies of 22 transition metals missed by 0.4 eV per atom on average, and a compound carries its elements' errors in proportion.", "The states at the Fermi level are averaged over about 0.1 eV.", "A label such as Ni1 counts that element's sites, in the structure's order.", "Our list of phases has no other structure of this formula, so none was compared.", "r²SCAN puts the magnetic metals Cr, Fe and Co too low in energy beside many of their compounds, so one that has been made can seem unstable, most of all where that element is among its competing phases. In our tests, the formation energies of CoSb, Co₂P, Zr₂Co, HfCo₂, FeGe, FeSi and Cr₃Si lay about 0.1 to 0.2 eV per atom above measured ones, but those of Pt's alloys with Cr or Fe (CrPt₃, FePt, FePt₃ and Fe₃Pt) lay about as far below.", "r²SCAN can give a metal moments that are too large, or that the real one lacks, and can choose the wrong order."], "values": {"formation_energy_eV_per_atom": -0.051, "energy_above_hull_meV_per_atom": 65, "cohesive_energy_eV_per_atom": 4.46, "band_gap_eV": 0.0, "states_at_fermi_level_per_eV_per_atom": 0.58, "unenhanced_sommerfeld_coefficient_mJ_per_K2_per_mol_of_atoms": 1.37, "density_g_per_cm3": 8.65, "volume_Å3_per_atom": 11.72, "magnetic_order": "antiferromagnetic", "kind_of_order_is_decided_in_this_method": true, "net_moment_μB_per_formula_unit": 0.0, "dimensions_of_bonding": 3, "is_polar": false, "nearest_neighbours_Å": {"Ni–As": 2.34, "Co–Ni": 2.48, "Ni–Ni": 2.48}, "neighbours": {"Co": "12 Ni (8 at 2.48 and 4 at 2.51 Å) [cuboctahedron]", "Ni1": "8 Ni at 2.48 Å and 4 Co at 2.51 Å [cuboctahedron]", "Ni2": "2 As at 2.34 Å, 2 Co at 2.48 Å and 6 Ni (2 at 2.48 and 4 at 2.51 Å)", "As": "8 Ni at 2.34 Å [AsNi₈ cube]"}, "shortest_distances_of_other_pairs_Å": {"Co–Co": 3.55}, "lowest_mixture_of_other_formulas": [{"formula": "Ni12As5", "space_group": "I4/m", "share_of_atoms": 0.486, "formation_energy_eV_per_atom": -0.224, "structure_is_by_analogy": true}, {"formula": "CoNi8", "space_group": "I4/mmm", "share_of_atoms": 0.294, "formation_energy_eV_per_atom": -0.007, "structure_is_from": "Alexandria"}, {"formula": "CoNi", "space_group": "Pmma", "share_of_atoms": 0.22, "formation_energy_eV_per_atom": -0.024, "structure_is_from": "our own calculations"}], "energy_above_that_mixture_meV_per_atom": 65}, "structure": {"cell": {"a": 3.552, "c": 6.506}, "sites": [["Co", "1a", 0, 0, 0], ["Ni", "1c", 0.5, 0.5, 0], ["Ni", "4i", 0, 0.5, 0.2656], ["As", "1d", 0.5, 0.5, 0.5]], "relaxed_in": "r²SCAN", "before_relaxation": {"source": "a calculated one from the Alexandria database", "space_group": "P4/mmm", "cell": {"a": 3.585, "c": 6.573}, "sites": [["Co", "1a", 0, 0, 0], ["Ni", "1c", 0.5, 0.5, 0], ["Ni", "4i", 0, 0.5, 0.2646], ["As", "1d", 0.5, 0.5, 0.5]]}}, "notes_on_the_results": {"notes": ["The formation energy is relative to ferromagnetic fcc Co (lower in r²SCAN than its usual form), ferromagnetic fcc Ni and black As (not its usual form)."]}, "run_times": {"relaxation_and_ground_state": ["The learned potential PET-OMat, first guess at the structure, which DFT may not use (7 atoms): 10 s on 4 vCPUs (AMD EPYC).", "r²SCAN single point, 8 runs: from 8 s (7 atoms, 100 k-points, spin-polarised) to 22 s (7 atoms, 1,000 k-points, spin-polarised) on 4 vCPUs, summing to 2.1 min.", "r²SCAN single point, 3 runs (14 atoms, spin-polarised): from 14 s (256 k-points, light settings) to 28 s (588 k-points) on 16 vCPUs (AMD EPYC), summing to 56 s.", "r²SCAN relaxation, 2 runs (spin-polarised): 12 s (7 atoms, 486 k-points, 7 steps) and 19 s (14 atoms, 256 k-points, 5 steps) on 16 vCPUs (AMD EPYC).", "r²SCAN single point with band energies (14 atoms, 588 k-points, bands at 156 k-points, spin-polarised): 28 s on 16 vCPUs (AMD EPYC).", "Together these used 40 vCPU-minutes."]}}